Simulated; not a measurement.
{"formula": "ScRhGa5", "space_group": "P4/mmm", "property": "phonon-limited electrical resistivity", "method": {"name": "Harmonic phonons and their coupling to the electrons by linear response in r²SCAN, without spin–orbit coupling, and then the Boltzmann equation, whose result our own script scales to the converged plasma energy", "program": "dft", "known_error": "In our tests it gave 0.35 to 1.6 times the measured resistivities of 37 compounds, and typically 0.85 times."}, "notes": ["The mesh of phonons stands for a supercell 13 Å wide. The electrons' smearing of 0.4 eV, with which the phonons were calculated, can hide a weak charge-density wave. For the sums over the Fermi surface, the phonons and their coupling were interpolated onto a much denser mesh.", "The resistivity that is given without an axis is the inverse of the conductivity's mean over directions, the mean free path is a mean too, and the plasma energy a root mean square.", "The mean free path isn't scaled to the converged plasma energy, and its convergence with the mesh for the Fermi surface wasn't checked. With an eighth of the points on the mesh for the Fermi surface, the resistivity comes out within 1%, and the wire's differs by under 1%. The full mesh's density of states is within 3% of the converged one. The phonons' own mesh wasn't refined. At q = (0.5, 0, 0), q = (0.5, 0, 0.5), q = (0.5, 0.5, 0) and q = (0.5, 0.5, 0.5) in the reciprocal axes of the cell that is given, where a distortion would double the primitive cell, the phonons are merely interpolated, so an instability there could be missed.", "In our tests on 20 superconductors, λ in r²SCAN was typically 1.5 times the value inferred from experiment."], "values": {"resistivity_300K_microohm_cm": 17, "resistivity_by_axis_300K_microohm_cm": {"a": 15, "c": 22}, "resistivity_rise_300K_percent_per_K": 0.36, "resistivity_77K_microohm_cm": 2.8, "resistivity_of_8nm_wire_along_best_of_three_axes_300K_microohm_cm": 28, "current_weighted_mean_free_path_300K_nm": 9.4, "drude_lifetime_300K_fs": 11, "electronic_thermal_conductivity_by_wiedemann_franz_300K_W_per_m_K": 44, "plasma_energy_eV": 5.3, "plasma_energy_by_axis_eV": {"a": 5.6, "c": 4.5}, "root_mean_square_fermi_speed_1e6_m_per_s": 0.82, "states_of_both_spins_at_fermi_level_per_eV_per_atom": 0.27, "electron_phonon_coupling_lambda": 0.38, "transport_electron_phonon_coupling": 0.39, "phonon_energy_below_which_half_of_the_transport_coupling_lies_meV": 16, "phonon_energy_below_which_half_of_the_resistivity_at_77K_lies_meV": 13}, "structure": {"cell": {"a": 4.205, "c": 6.647}, "sites": [["Sc", "1a", 0, 0, 0], ["Rh", "1b", 0, 0, 0.5], ["Ga", "1c", 0.5, 0.5, 0], ["Ga", "4i", 0, 0.5, 0.2944]], "relaxed_in": "r²SCAN", "starting_structure": "a calculated one from the Open Quantum Materials Database"}, "ground_state": {"method": "r²SCAN", "program": "dft", "energy_above_hull_meV_per_atom": 0, "magnetic_order": "none"}, "notes_on_the_results": {"notes": ["In μΩ cm, the resistivity is 1207 times the transport coupling, λ_tr, over the square of the plasma energy in eV, times 0.96 for how fully 300 K excites the phonons, and times 1.00 for the rest: the current favours the states that scatter least, and the bands change within kT of the Fermi level. The rise with temperature and the value at 77 K are by Ziman's formula, which at 77 K lay 10 to 80% above the full Boltzmann equation in our tests.", "The wire is a square one along a, the best of three directions at right angles, whose walls scatter every electron diffusely. Wires in other directions may differ: in our two tests on cubic metals, they gave up to 7% more in NiAl, and about twice as much in ReO₃."]}, "run_times": {"this_property": ["r²SCAN single point, 2 runs (7 atoms): 6 s (72 k-points) and 17 s (720 k-points) on 4 vCPUs (Intel Xeon).", "r²SCAN relaxation (7 atoms, 384 k-points, 4 steps): 18 s on 4 vCPUs (Intel Xeon).", "r²SCAN DFPT electron–phonon coupling with its ground state, Boltzmann resistivity and Eliashberg equations (7 atoms, 486 k-points, 18-point q-mesh, 9,216-point fine k- and q-mesh): 4.8 min on 60 vCPUs (Intel Xeon).", "Together these used 4.8 vCPU-hours."]}}